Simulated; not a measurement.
{"title": "Electromigration barriers: the Si adatom on TiSi2(001)", "crystal": {"formula": "TiSi2", "structure": "C49", "space group": "Cmcm (63)", "r²SCAN conventional cell's edges in Å, and its angles": [3.527, 13.514, 3.565, 90.0, 90.0, 90.0]}, "face": "An ideal cut, bare and relaxed, with no search for a reconstruction or segregation. It has Si and Ti outermost.", "method": "Plane-wave PAW DFT, in a periodic slab of 90 atoms, 9.0 Å thick, with its lowest layers held, about 15 Å of vacuum and a dipole correction, at the perfect crystal's lattice at 0 K, with no spin–orbit coupling or zero-point energy. The learned potential PET-MAD proposed the starting structures, and gives none of the values. Structures and vibrations are r²SCAN's, without spin, with 0.25 eV of Gaussian smearing and k-points about 0.23 Å⁻¹ apart. Energies are single points on an interpolated mesh that is twice as fine, extrapolated from 0.15 eV of smearing to none, each with a search for lower electronic and magnetic states at 0.28 Å⁻¹. PBEsol and RPBE take those structures, scaled to their own volumes of the crystal. The smooth cutoff's middle is 360 eV in r²SCAN and 360 eV in the others. The vibrations of the saddle of hop 3 were run separately, in 3 minutes on an H100, and aren't among its listed runs.", "lab_check": "This method missed its lab check. The main method differed from 11 measured barriers of a metal's own adatom, on faces of Al, Cu, Ir, Rh and W, by 22% on average (9 too high), and gave no value for 1 more. Our limit for passing is 20%. Vacancies, formation energies and compounds' faces are unchecked.", "our_tests": "In r²SCAN, on pure metals, larger slabs moved 47 defects' easiest barriers on average by 5% of their mean size (0.29 eV at most, and 8 by over 10%), their formation energies by 10% (0.22 eV, and 22), and 39 activation energies by 4% (0.28 eV, and 7). Denser k-points moved barriers and activation energies by under 1% on average, and δD's prefactor by up to twofold. Compounds' faces weren't tested so. A search can miss a lower form or route. ", "about": "As this defect travels it carries 1 Si atom with it. A migration barrier is the highest saddle of the lowest route found on which the defect advances without end, over the lowest form that has the same atoms, which needn't lie on that route. How much it carries depends on its number too, so the activation energy adds its formation energy, with atoms taken from or given to the bulk. That is an effective energy at 300 °C, with the chemical potentials that the bulk's single defects set at the exact composition. δD is its number per area in equilibrium, with its vibrations' entropy, times its diffusion coefficient and an atom's volume, on a terrace with no steps or thermal expansion. Neither δD nor the activation energy is given where it forms for under 0.15 eV in this slab, since a face with so cheap a defect wouldn't stay as it was cut. Rates are from classical harmonic transition-state theory, with the forms in equilibrium with each other, and are poor for barriers under about 0.15 eV. All methods use r²SCAN's vibrations of all the free atoms, in which any mode under 1.0 THz counts as that, but for a saddle's unstable one. Diffusion is that of a walk on the listed hops. A hop with no prefactor of its own takes that of r²SCAN's limiting one, and a form with no vibrations of its own takes the entropy of r²SCAN's lowest. The walk's count of parallel paths can be threefold off. The temperatures stand for a working chip, an accelerated test and the hottest step in making its wiring, at zero pressure. The current's force isn't calculated here. Lengths are in Å, volumes in Å³, charges in e and moments in μB. Bader charges are rough, and are left out where the program found their basins unstable.", "search": {"about": "The potential tried the extra atom's hops, alone and in exchange with a neighbour. The defect could have at most two further misplaced atoms or empty sites, within about 5 Å, and no deeper than 1.6 Å. It sought no saddle over 7 eV. r²SCAN screened the likely hops by single points, and refined the lowest routes by climbing-image elastic bands.", "on the potential": {"forms": 10, "elastic bands": 204}, "in r²SCAN": {"single points": 32, "relaxations": 6, "elastic bands": 6}}, "supercell": [[8.8173, 6.757, 0.0], [-8.8173, 6.757, 0.0], [0.0, 0.0, 24.0]], "top layers of the clean face, in r²SCAN": {"Si": {"mean Bader charge": -0.56}, "Ti": {"mean Bader charge": 1.29}}, "forms, with energies over each method's lowest": [{"form": 1, "energy, eV": {"r²SCAN": 0.0, "PBEsol": 0.0, "RPBE": 0.0}, "in r²SCAN": {"parts": [{"part": "Si adatom", "height over the top": 1.09, "straight beneath": "Ti, 3.0 down", "neighbours": {"Si": "3 at 2.35"}, "Bader charge": -0.02}], "structure": {"elements, in order": "Si30Ti15Si31Ti15", "positions": [[-3.5269, 7.5453, 6.5], [-1.7635, 10.1315, 6.5], [7.0539, 5.9687, 8.2826], [-3.5269, 10.1394, 8.2826], [-3.5269, 7.5453, 10.0652], [-1.7635, 10.1315, 10.0652], [0.0, 7.5453, 6.5], [1.7635, 10.1315, 6.5], [-7.0539, 5.9687, 8.2826], [0.0, 10.1394, 8.2826], [0.0, 7.5453, 10.0652], [1.7635, 10.1315, 10.0652], [-7.0539, 7.5453, 6.5], [3.5269, 3.3745, 6.5], [3.5269, 5.9687, 8.2826], [1.7635, 3.3824, 8.2826], [-7.0539, 7.5453, 10.0652], [3.5269, 3.3745, 10.0652], [3.5269, 7.5453, 6.5], [-3.5269, 3.3745, 6.5], [-3.5269, 5.9687, 8.2826], [3.5269, 10.1394, 8.2826], [3.5269, 7.5453, 10.0652], [-3.5269, 3.3745, 10.0652], [7.0539, 7.5453, 6.5], [0.0, 3.3745, 6.5], [0.0, 5.9687, 8.2826], [-1.7635, 3.3824, 8.2826], [7.0539, 7.5453, 10.0652], [0.0, 3.3745, 10.0652], [5.2904, 5.3626, 6.5], [-1.7635, 8.1513, 8.2826], [5.2904, 5.3626, 10.0652], [0.0, 12.1196, 6.5], [1.7635, 8.1513, 8.2826], [0.0, 12.1196, 10.0652], [1.7635, 5.3626, 6.5], [-5.2904, 8.1513, 8.2826], [1.7635, 5.3626, 10.0652], [-5.2904, 5.3626, 6.5], [5.2904, 8.1513, 8.2826], [-5.2904, 5.3626, 10.0652], [-1.7635, 5.3626, 6.5], [0.0, 1.3943, 8.2826], [-1.7635, 5.3626, 10.0652], [7.0519, 5.9604, 11.8484], [-3.5265, 10.1549, 11.8548], [-3.5186, 7.5223, 13.6169], [-1.7672, 10.1535, 13.6971], [7.0476, 6.1433, 15.5162], [-3.526, 10.1374, 15.4005], [-7.0539, 5.9498, 11.8422], [0.0011, 10.1524, 11.8551], [0.0164, 7.5604, 13.6249], [1.7636, 10.1404, 13.6938], [-7.0539, 6.1257, 15.5279], [0.0093, 10.1297, 15.392], [3.522, 5.9736, 11.8583], [1.7634, 3.3992, 11.858], [-7.0539, 7.4859, 13.6242], [3.5309, 3.3891, 13.6984], [3.6584, 6.1963, 15.5634], [1.7635, 3.2629, 15.4059], [-3.5249, 5.9604, 11.8484], [3.5259, 10.1524, 11.8551], [3.5106, 7.5606, 13.6247], [-3.5231, 3.3964, 13.6969], [-3.5206, 6.1428, 15.5162], [3.518, 10.1298, 15.392], [0.005, 5.9737, 11.8582], [-1.7638, 3.398, 11.8547], [7.0457, 7.5225, 13.6167], [-0.004, 3.3892, 13.6985], [-0.1313, 6.1963, 15.5636], [-1.7645, 3.3806, 15.4005], [1.7637, 5.2902, 16.6163], [-1.759, 8.1453, 11.8479], [5.283, 5.394, 13.6651], [-1.7732, 8.1494, 15.3122], [1.7635, 8.15, 11.833], [0.0004, 12.1532, 13.6544], [1.7636, 8.1385, 15.3424], [-5.2935, 8.1496, 11.8531], [1.7635, 5.3993, 13.6624], [-5.2748, 8.0975, 15.3142], [5.2859, 8.1453, 11.8478], [-5.2907, 5.3963, 13.6543], [5.3002, 8.1496, 15.312], [0.0031, 1.3926, 11.8531], [-1.756, 5.394, 13.665], [-0.0156, 1.3406, 15.3142]]}}}, {"form": 2, "energy, eV": {"r²SCAN": 0.45, "PBEsol": 0.44, "RPBE": 0.45}, "in r²SCAN": {"parts": [{"part": "Si adatom", "height over the top": 0.25, "straight beneath": "no atom", "neighbours": {"Si": "2 at 2.37, 1 at 2.41, 1 at 2.55", "Ti": "1 at 2.70, 1 at 2.81"}}], "dumbbell": "Si and Si share Si's site, 2.41 Å apart.", "other atoms far off any site, with that distance": [["Si", 1.39]]}}, {"form": 3, "energy, eV": {"r²SCAN": 0.49, "PBEsol": 0.45, "RPBE": 0.48}, "in r²SCAN": {"parts": [{"part": "Si adatom", "height over the top": 0.16, "straight beneath": "no atom", "neighbours": {"Si": "2 at 2.32, 2 at 2.47", "Ti": "1 at 2.70"}}], "other atoms far off any site, with that distance": [["Si", 0.82], ["Si", 0.81]]}}, {"form": 4, "energy, eV": {"r²SCAN": 0.65, "PBEsol": 0.6, "RPBE": 0.6}, "in r²SCAN": {"parts": [{"part": "Si adatom", "height over the top": 0.61, "straight beneath": "no atom", "neighbours": {"Si": "1 at 2.38, 1 at 2.42, 1 at 2.64", "Ti": "1 at 2.63, 1 at 2.65"}}], "dumbbell": "Si and Si share Si's site, 2.64 Å apart.", "other atoms far off any site, with that distance": [["Si", 1.51]]}}, {"form": 5, "energy, eV": {"r²SCAN": 0.91, "PBEsol": 0.9, "RPBE": 0.83}, "in r²SCAN": {"parts": [{"part": "Si adatom", "height over the top": 1.57, "straight beneath": "no atom", "neighbours": {"Si": "1 at 2.49, 1 at 2.51", "Ti": "2 at 2.57"}}]}}], "hops, with energies likewise": [{"hop": 1, "from form": 2, "to form": 3, "moves": ["Si goes 0.7 Å", "Si goes 0.6 Å, from off the sites to Si's site", "Si goes 0.57 Å"], "saddle, eV": {"r²SCAN": 0.49, "PBEsol": 0.45, "RPBE": 0.48}, "r²SCAN Vineyard prefactor from form 1, THz": 16.0}, {"hop": 2, "from form": 4, "to form": 1, "moves": ["Si goes 1.44 Å, from off the sites to Si's site"], "saddle, eV": {"r²SCAN": 0.65, "PBEsol": 0.6, "RPBE": 0.6}, "note": "Its highest point is an end."}, {"hop": 3, "from form": 5, "to form": 3, "moves": ["Si goes 2.31 Å, from off the sites to Si's site", "Si goes 2.18 Å, from Si's site to off the sites"], "saddle, eV": {"r²SCAN": 1.54, "PBEsol": 1.47, "RPBE": 1.41}, "r²SCAN Vineyard prefactor from form 1, THz": 31.0}, {"hop": 4, "from form": 5, "to form": 2, "moves": ["Si goes 3.08 Å", "Si goes 1.43 Å, from Si's site to off the sites"], "saddle, eV": {"r²SCAN": 1.69, "PBEsol": 1.64, "RPBE": 1.54}, "r²SCAN Vineyard prefactor from form 1, THz": 88.0}, {"hop": 5, "from form": 5, "to form": 2, "moves": ["Si goes 2.56 Å, from off the sites to Si's site", "Si goes 2.44 Å, from Si's site to off the sites", "Si goes 1.35 Å, from Si's site to off the sites"], "saddle, eV": {"r²SCAN": 1.88, "PBEsol": 1.82, "RPBE": 1.74}}], "directions": {"along [100]": {"the hops in one period of r²SCAN's route, each in some orientation and sense": [1, 1], "limiting hop": {"r²SCAN": 1, "PBEsol": 1, "RPBE": 1}, "migration barrier, eV": {"r²SCAN": 0.49, "PBEsol": 0.45, "RPBE": 0.48, "spread": "0.04 eV, or 8% of their mean size"}, "form 1 isn't on this route, whose barrier from its own lowest form is, in eV": {"r²SCAN": 0.04, "PBEsol": 0.01, "RPBE": 0.02}, "rates": {"r²SCAN unstable mode, i THz": 1.0, "r²SCAN Vineyard prefactor from form 1, in the fixed cell, THz": 16.0, "log10 of the passages over one such saddle each way, per second, over the number of defects in the lowest form": {"100 °C": {"r²SCAN": 6.6, "PBEsol": 7.1, "RPBE": 6.8, "spread": 0.5}, "300 °C": {"r²SCAN": 8.9, "PBEsol": 9.2, "RPBE": 9.0, "spread": 0.3}, "400 °C": {"r²SCAN": 9.6, "PBEsol": 9.8, "RPBE": 9.6, "spread": 0.2}}}, "log10 of the defect's own diffusion coefficient at 300 °C, in cm²/s": {"r²SCAN": -6.3, "PBEsol": -5.9, "RPBE": -6.2}, "limiting saddle, in r²SCAN": {"moving atoms": [{"element": "Si", "off the straight line": 0.03, "neighbours": {"Si": "1 at 2.41, 1 at 2.47, 1 at 2.71, 1 at 2.99", "Ti": "1 at 2.58, 1 at 2.75"}, "Bader charge": -0.38}, {"element": "Si", "off the straight line": 0.02, "neighbours": {"Si": "1 at 2.40, 1 at 2.46, 1 at 2.53, 1 at 2.82", "Ti": "1 at 2.62, 1 at 2.77"}, "Bader charge": -0.29}, {"element": "Si", "off the straight line": 0.02, "neighbours": {"Si": "2 at 2.32, 2 at 2.46", "Ti": "1 at 2.70, 1 at 2.93"}, "Bader charge": -0.29}], "structure": {"elements, in order": "Si30Ti15Si31Ti15", "positions": [[-3.5269, 7.5453, 6.5], [-1.7635, 10.1315, 6.5], [7.0539, 5.9687, 8.2826], [-3.5269, 10.1394, 8.2826], [-3.5269, 7.5453, 10.0652], [-1.7635, 10.1315, 10.0652], [0.0, 7.5453, 6.5], [1.7635, 10.1315, 6.5], [-7.0539, 5.9687, 8.2826], [0.0, 10.1394, 8.2826], [0.0, 7.5453, 10.0652], [1.7635, 10.1315, 10.0652], [-7.0539, 7.5453, 6.5], [3.5269, 3.3745, 6.5], [3.5269, 5.9687, 8.2826], [1.7635, 3.3824, 8.2826], [-7.0539, 7.5453, 10.0652], [3.5269, 3.3745, 10.0652], [3.5269, 7.5453, 6.5], [-3.5269, 3.3745, 6.5], [-3.5269, 5.9687, 8.2826], [3.5269, 10.1394, 8.2826], [3.5269, 7.5453, 10.0652], [-3.5269, 3.3745, 10.0652], [7.0539, 7.5453, 6.5], [0.0, 3.3745, 6.5], [0.0, 5.9687, 8.2826], [-1.7635, 3.3824, 8.2826], [7.0539, 7.5453, 10.0652], [0.0, 3.3745, 10.0652], [5.2904, 5.3626, 6.5], [-1.7635, 8.1513, 8.2826], [5.2904, 5.3626, 10.0652], [0.0, 12.1196, 6.5], [1.7635, 8.1513, 8.2826], [0.0, 12.1196, 10.0652], [1.7635, 5.3626, 6.5], [-5.2904, 8.1513, 8.2826], [1.7635, 5.3626, 10.0652], [-5.2904, 5.3626, 6.5], [5.2904, 8.1513, 8.2826], [-5.2904, 5.3626, 10.0652], [-1.7635, 5.3626, 6.5], [0.0, 1.3943, 8.2826], [-1.7635, 5.3626, 10.0652], [7.0529, 5.9701, 11.853], [-3.5448, 10.1554, 11.8602], [-3.5419, 7.5713, 13.6566], [-1.7607, 10.0794, 13.4949], [7.0449, 6.3821, 15.692], [-7.0578, 5.9491, 11.8474], [0.021, 10.157, 11.8532], [0.0269, 7.5387, 13.6367], [1.7867, 10.1287, 13.6119], [-7.1305, 6.0678, 15.5852], [0.5531, 10.3624, 15.6716], [3.5315, 5.9509, 11.8481], [1.7387, 3.3992, 11.8487], [-7.0777, 7.4623, 13.6459], [3.5016, 3.3617, 13.6045], [3.595, 6.1116, 15.6166], [1.728, 3.4122, 15.3922], [-3.5282, 5.9889, 11.8664], [3.5499, 10.1604, 11.8525], [3.5476, 7.4682, 13.6452], [-3.5208, 3.4182, 13.6919], [-3.5353, 6.2181, 15.5485], [3.5203, 10.1752, 15.3954], [0.0016, 5.9722, 11.8563], [-1.7686, 3.4057, 11.862], [7.0491, 7.5532, 13.6327], [-0.0177, 3.4081, 13.677], [0.0264, 6.1783, 15.5352], [-1.7614, 3.4178, 15.4005], [-4.3125, 10.51, 15.7502], [-1.8724, 10.8163, 15.6951], [-1.761, 8.1308, 11.8491], [5.3085, 5.3868, 13.6604], [-1.7203, 8.1434, 15.3381], [1.7729, 8.1487, 11.8523], [-0.0203, 12.1454, 13.6611], [1.8215, 8.1408, 15.3343], [-5.2985, 8.1463, 11.8565], [1.7525, 5.4077, 13.6632], [-5.3763, 8.1466, 15.3456], [5.2879, 8.149, 11.8559], [-5.282, 5.4156, 13.6709], [5.2623, 8.1966, 15.3248], [0.0, 1.3909, 11.8559], [-1.7639, 5.4348, 13.6688], [0.0218, 1.4268, 15.3221]]}}}, "across [100]": {"the hops in one period of r²SCAN's route, each in some orientation and sense": [4, 1, 3], "limiting hop": {"r²SCAN": 4, "PBEsol": 4, "RPBE": 4}, "migration barrier, eV": {"r²SCAN": 1.69, "PBEsol": 1.64, "RPBE": 1.54, "spread": "0.15 eV, or 9% of their mean size"}, "form 1 isn't on this route, whose barrier from its own lowest form is, in eV": {"r²SCAN": 1.24, "PBEsol": 1.2, "RPBE": 1.09}, "rates": {"r²SCAN unstable mode, i THz": 2.5, "r²SCAN Vineyard prefactor from form 1, in the fixed cell, THz": 88.0, "log10 of the passages over one such saddle each way, per second, over the number of defects in the lowest form": {"100 °C": {"r²SCAN": -8.9, "PBEsol": -8.2, "RPBE": -6.9, "spread": 2.0}, "300 °C": {"r²SCAN": -0.9, "PBEsol": -0.5, "RPBE": 0.4, "spread": 1.3}, "400 °C": {"r²SCAN": 1.3, "PBEsol": 1.7, "RPBE": 2.4, "spread": 1.1}}}, "log10 of the defect's own diffusion coefficient at 300 °C, in cm²/s": {"r²SCAN": -15.3, "PBEsol": -14.8, "RPBE": -14.0}, "limiting saddle, in r²SCAN": {"moving atoms": [{"element": "Si", "off the straight line": 0.9, "neighbours": {"Si": "1 at 2.26, 1 at 3.24", "Ti": "1 at 2.53"}, "Bader charge": -0.0}, {"element": "Si", "off the straight line": 0.23, "neighbours": {"Si": "1 at 2.26, 1 at 2.46, 1 at 2.52", "Ti": "1 at 2.58, 1 at 2.77, 1 at 2.89"}, "Bader charge": -0.65}], "structure": {"elements, in order": "Si30Ti15Si31Ti15", "positions": [[-3.5269, 7.5453, 6.5], [-1.7635, 10.1315, 6.5], [7.0539, 5.9687, 8.2826], [-3.5269, 10.1394, 8.2826], [-3.5269, 7.5453, 10.0652], [-1.7635, 10.1315, 10.0652], [0.0, 7.5453, 6.5], [1.7635, 10.1315, 6.5], [-7.0539, 5.9687, 8.2826], [0.0, 10.1394, 8.2826], [0.0, 7.5453, 10.0652], [1.7635, 10.1315, 10.0652], [-7.0539, 7.5453, 6.5], [3.5269, 3.3745, 6.5], [3.5269, 5.9687, 8.2826], [1.7635, 3.3824, 8.2826], [-7.0539, 7.5453, 10.0652], [3.5269, 3.3745, 10.0652], [3.5269, 7.5453, 6.5], [-3.5269, 3.3745, 6.5], [-3.5269, 5.9687, 8.2826], [3.5269, 10.1394, 8.2826], [3.5269, 7.5453, 10.0652], [-3.5269, 3.3745, 10.0652], [7.0539, 7.5453, 6.5], [0.0, 3.3745, 6.5], [0.0, 5.9687, 8.2826], [-1.7635, 3.3824, 8.2826], [7.0539, 7.5453, 10.0652], [0.0, 3.3745, 10.0652], [5.2904, 5.3626, 6.5], [-1.7635, 8.1513, 8.2826], [5.2904, 5.3626, 10.0652], [0.0, 12.1196, 6.5], [1.7635, 8.1513, 8.2826], [0.0, 12.1196, 10.0652], [1.7635, 5.3626, 6.5], [-5.2904, 8.1513, 8.2826], [1.7635, 5.3626, 10.0652], [-5.2904, 5.3626, 6.5], [5.2904, 8.1513, 8.2826], [-5.2904, 5.3626, 10.0652], [-1.7635, 5.3626, 6.5], [0.0, 1.3943, 8.2826], [-1.7635, 5.3626, 10.0652], [7.056, 5.963, 11.8504], [-3.5246, 10.1545, 11.8535], [-3.5379, 7.5373, 13.6384], [-1.766, 10.1451, 13.7033], [7.01, 6.1186, 15.5302], [-3.5239, 10.1426, 15.4065], [-7.0532, 5.9711, 11.8567], [0.0013, 10.1554, 11.8622], [-0.0021, 7.5224, 13.6349], [1.7646, 10.1476, 13.7077], [-7.0455, 6.1386, 15.5163], [-0.0047, 10.1257, 15.3991], [3.5297, 5.9686, 11.8435], [1.7643, 3.3978, 11.8625], [-7.0643, 7.5327, 13.6353], [3.5422, 3.3868, 13.689], [3.5061, 6.1367, 15.5214], [1.82, 3.5832, 15.4314], [-3.5263, 5.9661, 11.8603], [3.5314, 10.155, 11.8641], [3.526, 7.5296, 13.6267], [-3.523, 3.3871, 13.7076], [-3.5329, 6.1713, 15.5431], [3.5336, 10.1246, 15.4011], [-0.0119, 5.9657, 11.8506], [-1.7566, 3.3985, 11.8714], [7.0629, 7.5097, 13.6335], [0.0076, 3.3745, 13.6899], [0.0169, 6.1334, 15.5426], [-1.7325, 3.3778, 15.4267], [0.8371, 2.7763, 17.2993], [-1.7653, 8.1444, 11.8506], [5.2848, 5.3995, 13.6482], [-1.7651, 8.1308, 15.3322], [1.7605, 8.1466, 11.8438], [0.0016, 12.1585, 13.6661], [1.7607, 8.1268, 15.3265], [-5.293, 8.1452, 11.8473], [1.7667, 5.4182, 13.6227], [-5.3089, 8.1416, 15.3489], [5.2932, 8.1461, 11.8468], [-5.2886, 5.4017, 13.6643], [5.2918, 8.1198, 15.3197], [-0.0004, 1.3852, 11.8332], [-1.7632, 5.4003, 13.6861], [-0.029, 1.3651, 15.3846]]}}}}, "for reference, copper's adatom on (111), calculated alike": {"migration barrier, eV": {"r²SCAN": 0.05, "PBEsol": 0.05, "RPBE": 0.05}, "activation energy, with its formation, eV": {"r²SCAN": 0.94, "PBEsol": 0.99, "RPBE": 0.75}}, "doubts": ["In r²SCAN the Ti vacancy on (001) forms for under 0.15 eV, so in equilibrium this face wouldn't stay as it was cut.", "Some of these results are doubtful; see the notes after them."], "notes_on_the_results": {"doubts": ["In r²SCAN the Si adatom on (001) forms for under 0.15 eV, so in equilibrium this face wouldn't stay as it was cut."]}, "run_times": ["r²SCAN relaxation of the crystal, and its stresses in each functional, in the DFT code (6 atoms): 96 s on 16 vCPUs (AMD EPYC).", "r²SCAN relaxation of the clean face in the DFT code (18 atoms): 13 s on 16 vCPUs (AMD EPYC).", "r²SCAN relaxation, 7 runs (90 to 91 atoms): 9 to 18 s each on one H100.", "r²SCAN single point, with a search for lower electronic states, in the DFT code (90 atoms): 19 s on one H100.", "PBEsol single point, with a search for lower electronic states, in the DFT code, 10 runs (90 to 91 atoms): 118 to 222 s each on 16 vCPUs (AMD EPYC, Intel Xeon, Intel Xeon 6975P-C, Intel Xeon Platinum 8488C).", "RPBE single point, with a search for lower electronic states, in the DFT code, 10 runs (90 to 91 atoms): 116 to 366 s each on 16 vCPUs (AMD EPYC, AMD EPYC 9755, Intel Xeon 6975P-C, Intel Xeon Platinum 8259CL).", "r²SCAN vibrations in the DFT code (90 atoms): 1,109 s on 16 vCPUs (Intel Xeon).", "search for forms and paths on a learned potential (91 atoms): 1,702 s on 16 vCPUs (AMD EPYC).", "r²SCAN single points on proposed structures in the DFT code, 6 runs (91 atoms): 16 to 25 s each on one H100.", "r²SCAN climbing-image elastic band in the DFT code, 5 runs (91 atoms): 301 to 791 s each on 16 vCPUs (AMD EPYC, Intel Xeon, Intel Xeon 6975P-C).", "r²SCAN climbing-image elastic band in the DFT code (91 atoms): 36 s on one H100.", "r²SCAN single point, with a search for lower electronic states, in the DFT code, 9 runs (91 atoms): 224 to 710 s each on 16 vCPUs (AMD EPYC, AMD EPYC 9755, Intel Xeon, Intel Xeon 6975P-C).", "r²SCAN vibrations, for some of the atoms, in the DFT code, 8 runs (91 atoms): 3,171 to 7,552 s each on 16 vCPUs (AMD EPYC 9755, Intel Xeon, Intel Xeon 6975P-C)."]}